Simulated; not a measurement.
{"formula": "Cs4CeF7", "space_group": "C2/m", "property": "Bader charges", "method": {"name": "r²SCAN+U (U = 1 eV on Ce), with Bader's analysis of the density", "program": "our DFT code", "known_error": "In our tests on over 100 crystals, our DFT code's and VASP's mean charges of an element differed by 0.01 e in the median, and by about 0.3 e at most, in perchlorates, where our DFT code's match a calculation with all the electrons."}, "notes": ["Sites are numbered by element in the order of the structure's list, and are given only where an element's atoms differ by 0.05 e or more.", "A Bader charge is not an oxidation state: in a salt it's usually smaller, and in an alloy it also counts how the atoms share the space.", "Our own script averages the atoms' charges, and gives any maximum of the density on a bond between two like atoms of a non-metal or metalloid to those atoms.", "The remaining notes are on the crystal's structure and ground state.", "In our tests on UO₂, CeO₂ and CeF₃, the gap in r²SCAN+U was about 1 to 3 eV too narrow (against the measured gaps in Chen and Kaltsoyannis, J. Phys. Chem. C 126, 11426, 2022; Lukens et al., Chemical Science, 2023; and Itoh et al., Journal of Luminescence, 2009).", "r²SCAN+U can choose the wrong magnetic order, or give one to a crystal that really has none."], "caution": "The crystal's structure or ground state is in some doubt; see the notes after the results.", "structure": {"cell": {"a": 14.724, "b": 4.708, "c": 11.22, "beta": 123.55}, "sites": [["Cs", "4i", 0.2767, 0, 0.66], ["Cs", "4i", 0.4242, 0, 0.2701], ["Ce", "2a", 0, 0, 0], ["F", "2b", 0, 0.5, 0], ["F", "4i", 0.0245, 0, 0.2198], ["F", "4i", 0.1839, 0, 0.1171], ["F", "4i", 0.3599, 0, 0.4742]], "relaxed_in": "r²SCAN+U (U = 1 eV on Ce)", "starting_structure": "a calculated one from the Alexandria database"}, "values": {"mean_charges_e": {"Cs": 0.9, "Ce": 2.29, "F": -0.84}, "charges_of_unlike_sites_e": {"F1": -0.82, "F2": -0.83, "F3": -0.83, "F4": -0.88}, "mean_basin_volumes_Å3": {"Cs": 36.7, "Ce": 18.3, "F": 18.7}}, "ground_state": {"method": "r²SCAN+U", "program": "our DFT code", "energy_above_hull_meV_per_atom": 63, "magnetic_order": "ferromagnetic", "kind_of_order_is_decided_in_this_method": false}, "notes_on_the_results": {"notes": ["The basins leave out 9% of the cell, where the density is under 0.001 electrons per bohr³.", "The remaining notes are on the crystal's structure and ground state.", "Started from a learned potential's guess instead, DFT relaxes the crystal into another form, with space group C2/m and 25.11 Å³ per atom, which is 3 meV per atom lower.", "The magnetic order is undecided, since the lowest states are too close to rank with confidence."]}, "run_times": {"this_property": ["Our DFT code, r²SCAN+U single point with Bader charges (12 atoms, 144 k-points, spin-polarised): 47 s on 16 vCPUs (Intel Xeon)."]}}